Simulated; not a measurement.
{"formula": "CeCuSb2", "space_group": "P4/nmm", "property": "Mössbauer parameters", "of": {"nucleus": "121Sb"}, "method": {"name": "r²SCAN", "program": "dft", "known_error": "In our tests its isomer shifts missed 16 measured ones by 0.5 mm/s on average, and its quadrupole couplings missed 83 measured ones of various elements, three of them Sb's, by 10% in the median."}, "notes": ["The parameters are for atoms at rest. Velocities are for the γ ray of 37.13 keV. The coupling is eQVzz, for the ground level's tabulated quadrupole moment Q of −543 mb (Stone, IAEA, INDC(NDS)-0833, 2021). A site's number counts its element's sites in the structure's order.", "The hyperfine field rests on the calculated magnetic order, leaves out its orbital and dipolar parts, and isn't given as a value. At Sb in Pd₂MnSb it was 15% too large (Phys. Rev. C 13, OSTI 7362589).", "The isomer shift is against InSb, from the density at the nucleus by a straight line that is fitted to the measured shifts of 16 sites. In our tests that line put InSb itself at +0.47 mm/s, and not at zero. How well it ranks similar crystals hasn't been tested.", "Spin–orbit coupling is left out, which can move the gradients at and beside Ce and Sb. In our tests it moved some heavy elements' by next to nothing, and Bi's in Bi₂Se₃ by over half.", "The gradients are those of the magnetic state, whose order, uneven filling of the orbitals or slight distortion can give a site a gradient or an asymmetry that the structure's symmetry forbids.", "The remaining notes are on the crystal's structure and ground state.", "r²SCAN leaves the 4f electron of trivalent Ce at the Fermi level, which can make an insulator a metal. A partly filled 4f shell has several states in r²SCAN, and a calculation can end in one that is up to 0.1 eV per atom above the lowest.", "r²SCAN can give a metal moments that are too large, or that the real one lacks, and can choose the wrong order."], "caution": "The crystal's structure or ground state is in some doubt; see the notes after the results.", "structure": {"origin_choice": 2, "cell": {"a": 4.358, "c": 10.228}, "sites": [["Ce", "2c", 0.25, 0.25, 0.2495], ["Cu", "2a", 0.75, 0.25, 0], ["Sb", "2b", 0.75, 0.25, 0.5], ["Sb", "2c", 0.25, 0.25, 0.8511]], "relaxed_in": "r²SCAN", "starting_structure": "a calculated one from the Materials Project"}, "values": {"sites": {"Sb1": {"isomer_shift_mm_per_s": -1.0, "quadrupole_coupling_mm_per_s": 17.12, "Vzz_1e21_V_per_m2": -39.0, "asymmetry": 0.01, "Vzz_axis": "along c", "contact_hyperfine_field_T": null}, "Sb2": {"isomer_shift_mm_per_s": 1.38, "quadrupole_coupling_mm_per_s": -2.29, "Vzz_1e21_V_per_m2": 5.23, "asymmetry": 0.04, "Vzz_axis": "along c", "contact_hyperfine_field_T": null}}, "mean_isomer_shift_mm_per_s": 0.19}, "ground_state": {"method": "r²SCAN", "program": "dft", "energy_above_hull_meV_per_atom": 0, "magnetic_order": "antiferromagnetic", "kind_of_order_is_decided_in_this_method": false}, "notes_on_the_results": {"notes": ["At Sb1 the calculation gives a contact hyperfine field of size 6.2 T.", "At Sb2 the calculation gives a contact hyperfine field of zero.", "By Löwdin's projections, Sb1's valence shell holds 1.65 s and 3.38 p electrons, of which the p orbital along the axis of Vzz holds 1.38 electrons, and the two across it 1.00 each on average; Sb2's valence shell holds 1.57 s and 3.93 p electrons, of which the p orbital along the axis of Vzz holds 1.31 electrons, and the two across it 1.31 each on average. These counts move charge from anions to cations, so they compare only between sites with like neighbours, and to about 0.03 electron. In our tests such counts followed large changes of a gradient, but not always those of about 10%. In a few test crystals an s electron was worth about −19 mm/s of shift, and a p electron +1.", "The remaining notes are on the crystal's structure and ground state.", "The magnetic order is undecided, since the lowest states are too close to rank with confidence.", "An earlier run with moments ended about 31 meV per atom below the ground state that is given, in a state of the electrons that the final runs didn't find again. So the crystal's energy is probably too high by about that, and the differences between its magnetic orders are in doubt."]}, "run_times": {"this_property": ["r²SCAN single point with electric field gradients, 2 runs (16 atoms, spin-polarised): 2.7 min (216 k-points) and 4.5 min (480 k-points) on 16 vCPUs (AMD EPYC).", "r²SCAN single point (16 atoms, 216 k-points, spin-polarised): 2.9 min on 16 vCPUs (AMD EPYC).", "Together these used 2.7 vCPU-hours."]}}